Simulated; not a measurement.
{"material": "amorphous SmTaO₄ on 4H-SiC", "family": "amorphous insulators on GaN and silicon carbide", "design": {"channel": "4H-SiC", "host": "Ta", "guest": "Sm", "share": 0.5, "nitrogen": 0}, "what": "one cell of amorphous SmTaO₄", "formula": "Sm16Ta16O64", "method": "Quenched from the melt with the learned potential PET-MAD, which also gave the vibrations, and relaxed with its cell in r²SCAN (our DFT code). The gap with vibrations is from one snapshot, so its difference from the gap at rest is noisy. A gap is at Γ. It passes over one filled level for every 20 anions, and up to as many empty ones that are spread over fewer than ten atoms. The optical permittivity is from r²SCAN in VASP.", "check_against_measurements": {"summary": "Barriers for holes were compared with 18 photoemission values from three groups, mostly of simple oxides on GaN. A change of insulator within one group's values was 0.63 eV off, against 1.03 eV for predicting no change, but among the metal oxides alone it was hardly better than predicting no change. Barriers for electrons failed the same check (1.6 eV off, no better than no change), and oxynitrides, the interface's own dipole and the other properties are unchecked.", "properties": {"barrier for holes": {"bar": "missed, with an error in a change of 0.63 eV, where 0.5 was allowed and predicting no change gives 1.03", "least_change_taken_as_resolved": "0.65 eV"}}, "failed": {"barrier for electrons": "an error in a change of 1.63 eV, against a bar of 0.50 and 1.60 for predicting no change"}}, "known_limit": "Against 12 measured cases on GaN and SiC, ten of this method's conduction edges were within about 0.8 eV, as often high as low. MgO's was about 3 eV too low, and that of an oxide of Al and Ti 1.5 eV too high. So a change in the barrier for electrons between insulators was no better than predicting none. Where our DFT code holds a lanthanide's 4f shell in the core, it uses pslibrary's PAW files with an added f projector. That projector was set by agreement with VASP, so a repeat in VASP isn't wholly independent.", "caveats": ["The learned potential treated Sm as Y. DFT has Sm with its 4f shell in the core, so the edges leave out any 4f levels.", "By our own rule, a cell is partly crystallised if its cations' strongest Bragg peak is over half a perfect crystal's. Glassy ones have 0.15 to 0.4 of it, and some lie between.", "The hybrid's gaps of these glasses can miss those of real films by about 2 eV either way. Silica's is 9.9 eV against a measured 8.9 (Afanas'ev and Stesmans, 2000), and MgO's barriers on GaN are 2.3 eV for holes and 0.1 for electrons, against a measured 1.2 and 2.8 (Supardan and colleagues, 2019)."], "quench_ps": 15.0, "partly_crystallised": false, "density_g_cm3": 7.588, "optical_permittivity_zz": 4.106, "gap_ev": {"r2scan": 4.296, "hse06": 5.382, "dielectric_dependent_pbe0": 6.093, "dielectric_dependent_pbe0_with_vibrations": 5.779}, "cations": {"Sm": {"anions_around": 6.812, "median_bond_angstrom": 2.369}, "Ta": {"anions_around": 5.75, "median_bond_angstrom": 1.962}}, "largest_force_left_ev_angstrom": 0.026, "structure_from_learned_potential": {"lattice_angstrom": [[11.04, 0.0, 0.0], [0.0, 11.04, 0.0], [0.0, 0.0, 11.04]], "sites_fractional": [["O", 0.3686, 0.9278, 0.1107], ["Sm", 0.5422, 0.1281, 0.3291], ["O", 0.5679, 0.4552, 0.2378], ["O", 0.0629, 0.2759, 0.9356], ["Ta", 0.9762, 0.3576, 0.815], ["O", 0.6346, 0.105, 0.8835], ["O", 0.9006, 0.5666, 0.1627], ["Ta", 0.8315, 0.1368, 0.4051], ["O", 0.246, 0.1065, 0.6576], ["O", 0.0493, 0.7098, 0.8183], ["O", 0.1334, 0.3982, 0.7478], ["O", 0.7109, 0.5298, 0.4487], ["O", 0.2739, 0.8047, 0.3935], ["O", 0.4851, 0.6897, 0.3081], ["Sm", 0.6339, 0.4339, 0.8193], ["Sm", 0.555, 0.8054, 0.1601], ["O", 0.0841, 0.7237, 0.5262], ["O", 0.6887, 0.3215, 0.6606], ["Ta", 0.1489, 0.7443, 0.6842], ["O", 0.7461, 0.1325, 0.2577], ["O", 0.1809, 0.6658, 0.1937], ["O", 0.3533, 0.3876, 0.1076], ["Ta", 0.9539, 0.8632, 0.8576], ["Ta", 0.8334, 0.4736, 0.0371], ["Sm", 0.388, 0.7238, 0.9067], ["O", 0.2482, 0.5633, 0.9147], ["O", 0.7596, 0.978, 0.0446], ["O", 0.1932, 0.2773, 0.4781], ["O", 0.4591, 0.5376, 0.8129], ["O", 0.9893, 0.1845, 0.3435], ["O", 0.8529, 0.0048, 0.8176], ["O", 0.1, 0.9847, 0.4901], ["Ta", 0.6854, 0.9297, 0.8878], ["Sm", 0.7214, 0.1173, 0.6796], ["O", 0.1123, 0.9717, 0.1698], ["Ta", 0.5038, 0.4682, 0.0887], ["O", 0.0858, 0.9775, 0.8799], ["O", 0.9272, 0.2255, 0.7211], ["Ta", 0.7849, 0.4309, 0.5709], ["Ta", 0.9647, 0.8781, 0.4849], ["O", 0.2778, 0.8457, 0.7175], ["O", 0.8359, 0.3151, 0.4493], ["O", 0.7445, 0.7739, 0.2182], ["O", 0.4697, 0.1547, 0.6569], ["Ta", 0.304, 0.4563, 0.7932], ["O", 0.3542, 0.1112, 0.4111], ["O", 0.5177, 0.6957, 0.5375], ["O", 0.5396, 0.1463, 0.1339], ["Ta", 0.4412, 0.8123, 0.4273], ["Sm", 0.0481, 0.0726, 0.688], ["Ta", 0.3805, 0.0094, 0.6945], ["O", 0.3443, 0.3912, 0.6298], ["O", 0.6297, 0.9317, 0.7191], ["Ta", 0.2214, 0.9581, 0.0405], ["O", 0.5638, 0.8291, 0.9532], ["Sm", 0.1666, 0.0943, 0.3361], ["Ta", 0.1615, 0.6687, 0.3543], ["O", 0.4727, 0.314, 0.4352], ["Sm", 0.1398, 0.4546, 0.5492], ["O", 0.4616, 0.6335, 0.0665], ["Sm", 0.0932, 0.6362, 0.0184], ["Sm", 0.0026, 0.3681, 0.2617], ["O", 0.1019, 0.4416, 0.0983], ["O", 0.5266, 0.9226, 0.3274], ["Ta", 0.3554, 0.2389, 0.5331], ["Sm", 0.7196, 0.1827, 0.0612], ["O", 0.0041, 0.8728, 0.674], ["Sm", 0.4929, 0.5213, 0.4169], ["Sm", 0.6867, 0.7436, 0.6458], ["Sm", 0.8328, 0.6501, 0.337], ["O", 0.9402, 0.4558, 0.639], ["O", 0.3192, 0.3173, 0.8898], ["O", 0.5605, 0.3356, 0.9825], ["O", 0.2745, 0.5549, 0.4198], ["Sm", 0.445, 0.1609, 0.9654], ["O", 0.7861, 0.7883, 0.8333], ["O", 0.2216, 0.7967, 0.9747], ["Ta", 0.2015, 0.3108, 0.0521], ["O", 0.3926, 0.9933, 0.8617], ["O", 0.9971, 0.7773, 0.3314], ["O", 0.9635, 0.8016, 0.017], ["O", 0.163, 0.2501, 0.2049], ["Sm", 0.8927, 0.8995, 0.174], ["O", 0.8814, 0.0442, 0.5628], ["O", 0.824, 0.7699, 0.5124], ["O", 0.8423, 0.3334, 0.1361], ["O", 0.6773, 0.532, 0.0059], ["O", 0.2529, 0.1337, 0.0219], ["O", 0.6741, 0.126, 0.4842], ["O", 0.8062, 0.3439, 0.899], ["O", 0.4425, 0.9213, 0.5631], ["O", 0.9515, 0.5146, 0.9163], ["O", 0.2318, 0.5977, 0.6763], ["O", 0.8823, 0.9681, 0.3579], ["O", 0.0351, 0.5289, 0.3826], ["O", 0.7187, 0.5547, 0.691]]}, "structure_after_r2scan": {"lattice_angstrom": [[10.963, -0.038, -0.151], [-0.038, 11.006, -0.028], [-0.151, -0.028, 11.474]], "sites_fractional": [["O", 0.371, 0.959, 0.0981], ["Sm", 0.5432, 0.1386, 0.3322], ["O", 0.5707, 0.4564, 0.2355], ["O", 0.0543, 0.2751, 0.9338], ["Ta", 0.9693, 0.354, 0.8158], ["O", 0.6306, 0.0992, 0.8795], ["O", 0.8973, 0.5762, 0.1478], ["Ta", 0.8486, 0.1437, 0.4042], ["O", 0.2857, 0.103, 0.6747], ["O", 0.0495, 0.7155, 0.8187], ["O", 0.1267, 0.3805, 0.7446], ["O", 0.705, 0.5449, 0.4627], ["O", 0.2632, 0.809, 0.377], ["O", 0.4716, 0.6931, 0.3006], ["Sm", 0.6123, 0.4171, 0.8127], ["Sm", 0.5496, 0.814, 0.1593], ["O", 0.0882, 0.7335, 0.5279], ["O", 0.6832, 0.3154, 0.6568], ["Ta", 0.1472, 0.739, 0.6862], ["O", 0.7864, 0.1215, 0.2504], ["O", 0.1636, 0.6463, 0.205], ["O", 0.3538, 0.3801, 0.1115], ["Ta", 0.9556, 0.8674, 0.8526], ["Ta", 0.8277, 0.4794, 0.0251], ["Sm", 0.3891, 0.7297, 0.8994], ["O", 0.238, 0.5663, 0.9048], ["O", 0.7575, 0.9744, 0.0366], ["O", 0.1989, 0.2524, 0.5112], ["O", 0.4478, 0.5433, 0.8095], ["O", 0.002, 0.2311, 0.3777], ["O", 0.8478, 0.0049, 0.8172], ["O", 0.1241, 0.9833, 0.5141], ["Ta", 0.6851, 0.9276, 0.8875], ["Sm", 0.7269, 0.1136, 0.6706], ["O", 0.113, 0.9755, 0.1674], ["Ta", 0.5049, 0.4654, 0.0891], ["O", 0.0926, 0.9786, 0.8811], ["O", 0.9225, 0.2218, 0.7214], ["Ta", 0.7737, 0.4307, 0.5728], ["Ta", 0.979, 0.8867, 0.4894], ["O", 0.2871, 0.824, 0.7254], ["O", 0.8094, 0.3171, 0.4507], ["O", 0.742, 0.7885, 0.2258], ["O", 0.502, 0.1379, 0.6481], ["Ta", 0.293, 0.454, 0.7942], ["O", 0.3587, 0.1143, 0.4172], ["O", 0.512, 0.6993, 0.5228], ["O", 0.5551, 0.1409, 0.1396], ["Ta", 0.4314, 0.8149, 0.4172], ["Sm", 0.0782, 0.0827, 0.6886], ["Ta", 0.4178, 0.9911, 0.6997], ["O", 0.3576, 0.3752, 0.6494], ["O", 0.6014, 0.9225, 0.721], ["Ta", 0.2107, 0.9617, 0.0388], ["O", 0.5716, 0.8242, 0.957], ["Sm", 0.1605, 0.0984, 0.3499], ["Ta", 0.152, 0.6687, 0.3584], ["O", 0.4782, 0.3136, 0.4518], ["Sm", 0.1238, 0.4372, 0.5457], ["O", 0.4576, 0.6275, 0.066], ["Sm", 0.0881, 0.6409, 0.0183], ["Sm", 0.0041, 0.3861, 0.2459], ["O", 0.1015, 0.4415, 0.083], ["O", 0.5187, 0.928, 0.3299], ["Ta", 0.3694, 0.2271, 0.5511], ["Sm", 0.7279, 0.1837, 0.0536], ["O", 0.0105, 0.8776, 0.6775], ["Sm", 0.4849, 0.5207, 0.4115], ["Sm", 0.6852, 0.7364, 0.6353], ["Sm", 0.8295, 0.6525, 0.3386], ["O", 0.9302, 0.4544, 0.6388], ["O", 0.3139, 0.3227, 0.8969], ["O", 0.558, 0.3291, 0.9891], ["O", 0.2621, 0.5508, 0.4252], ["Sm", 0.4405, 0.1426, 0.978], ["O", 0.7843, 0.7914, 0.8236], ["O", 0.2251, 0.7965, 0.9914], ["Ta", 0.2002, 0.3084, 0.05], ["O", 0.3978, 0.9721, 0.8607], ["O", 0.9972, 0.7819, 0.3378], ["O", 0.9611, 0.8175, 0.0099], ["O", 0.1573, 0.2479, 0.1971], ["Sm", 0.8951, 0.9132, 0.1779], ["O", 0.8971, 0.0467, 0.5547], ["O", 0.8279, 0.7897, 0.5079], ["O", 0.8396, 0.3448, 0.1277], ["O", 0.6683, 0.5316, 0.9998], ["O", 0.2371, 0.1355, 0.0092], ["O", 0.6902, 0.1111, 0.47], ["O", 0.7999, 0.3413, 0.8977], ["O", 0.4153, 0.9096, 0.5563], ["O", 0.944, 0.5155, 0.9075], ["O", 0.2118, 0.5826, 0.6719], ["O", 0.9495, 0.9975, 0.3557], ["O", 0.018, 0.5362, 0.3857], ["O", 0.7066, 0.5469, 0.6942]]}, "run_times": ["r²SCAN and HSE06 on the channel's crystal in our DFT code (8 atoms): 8 s on 16 vCPUs (Intel Xeon).", "melt, quench and vibrations of the glass with PET-MAD, 6 runs (96 atoms): 1,898 to 2,671 s each on 4 vCPUs (AMD EPYC, Intel Xeon).", "r²SCAN relaxation of the glass in our DFT code, 6 runs (96 atoms): 141 to 667 s each on 16 vCPUs (AMD EPYC, Intel Xeon).", "levels of the glass in our DFT code, once with HSE06 and twice with dielectric-dependent PBE0, 6 runs (96 atoms): 195 to 432 s each on 16 vCPUs (AMD EPYC, Intel Xeon).", "melt and quench of the insulator on the channel with PET-MAD, 10 runs (270 atoms): 697 to 2,764 s each on 16 vCPUs (AMD EPYC, Intel Xeon).", "r²SCAN relaxation of the stack in our DFT code, 10 runs (366 atoms): 215 to 384 s each on 16 vCPUs (AMD EPYC, Intel Xeon)."]}